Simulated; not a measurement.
{"formula": "TlFeF6", "space_group": "P-31c", "property": "electric field gradients and quadrupole couplings", "method": {"name": "r²SCAN+U (U = 2.5 eV on Fe)", "program": "dft", "known_error": "In our tests on 74 crystals, none a known magnet or with a U, 83 quadrupole couplings lay typically 10% from the measured ones, but small ones can be far off, and in four salts with nearly degenerate d orbitals Fe's Mössbauer splittings were mostly 1.6 to 3 times too large."}, "notes": ["The gradients are for atoms at rest. Vzz is the tensor's principal value of largest size.", "Spin–orbit coupling is left out, which can move the gradients at and beside Tl. In our tests it moved some heavy elements' by next to nothing, and Bi's in Bi₂Se₃ by over half.", "We haven't compared a gradient at Tl with measurement, so the known error doesn't cover it.", "The gradients are those of the magnetic state, whose order, uneven filling of the orbitals or slight distortion can give a site a gradient or an asymmetry that the structure's symmetry forbids. Where it makes a site's atoms differ, the largest is given.", "The remaining notes are on the crystal's structure and ground state.", "In our tests on five chlorides and bromides, the gap in r²SCAN with a U was up to 1.5 eV too narrow. We have tested no fluoride, whose gap may be several eV too narrow.", "r²SCAN+U can choose the wrong magnetic order, or give one to a crystal that really has none."], "structure": {"cell": {"a": 5.115, "c": 9.698}, "sites": [["Tl", "2b", 0, 0, 0], ["Fe", "2c", "1/3", "2/3", 0.25], ["F", "12i", 0.0304, 0.3564, 0.1326]], "relaxed_in": "r²SCAN+U (U = 2.5 eV on Fe)", "starting_structure": "a calculated one from the Alexandria database"}, "values": {"sites": {"Tl": {"Vzz_1e21_V_per_m2": -3.84, "asymmetry": 0.01}, "Fe": {"Vzz_1e21_V_per_m2": -1.13, "asymmetry": 0.01}, "F": {"Vzz_1e21_V_per_m2": 12.6, "asymmetry": 0.29, "Vzz_axis": "at 27° to its shortest bond (to Fe)"}}}, "ground_state": {"method": "r²SCAN+U", "program": "dft", "energy_above_hull_meV_per_atom": 29, "magnetic_order": "antiferromagnetic"}, "notes_on_the_results": {"notes": ["By Löwdin's projections, F's p orbital along the axis of Vzz holds 1.77 electrons, and the two across it 1.93 each on average. These counts move charge from anions to cations, so they compare only between sites with like neighbours, and to about 0.03 electron. In our tests an imbalance of under 0.2 electron followed the gradient poorly."]}, "run_times": {"this_property": ["r²SCAN+U single point with electric field gradients (32 atoms, 128 k-points, spin-polarised): 62 s on 16 vCPUs (Intel Xeon).", "r²SCAN+U single point (32 atoms, 128 k-points, spin-polarised): 55 s on 16 vCPUs (Intel Xeon).", "Together these used 31 vCPU-minutes."]}}